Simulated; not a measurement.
{"formula": "MgCdSe2", "space_group": "Cm", "property": "relaxed structure and formation energy", "method": {"name": "r²SCAN+rVV10", "program": "dft", "known_error": "On compounds with a large volume per atom in our tests, it missed measured formation enthalpies by 0.06 eV per atom and volumes by 1.7% on average. Its competing phases and elements may have used any of our builds. Put on one zero, their energies agreed within 0.13 meV per atom in nine of ten, but about one magnetic run in fifty ended in another state."}, "notes": ["A learned potential took the relaxation's first steps, and DFT finished it. No distortion of lower symmetry was looked for, except any that an order of spins or orbitals brings, so the crystal may be unstable against one.", "The hull is built from a list of measured and predicted phases of these elements, in the same method. Most of those were relaxed by a learned potential and then loosely by DFT, which in a few left the potential's cell as it was.", "A label such as Mg1 counts that element's sites, in the structure's order.", "The formation energy is relative to hcp Mg, hcp Cd and trigonal Se.", "The gap in r²SCAN+rVV10 is typically 20 to 30% too narrow, by our tests."], "structure": {"cell": {"a": 15.682, "b": 4.265, "c": 7.363, "beta": 117.87}, "sites": [["Mg", "2a", 0, 0, 0], ["Mg", "2a", 0.2528, 0, 0.5879], ["Cd", "2a", 0.5027, 0, 0.5003], ["Cd", "2a", 0.7496, 0, 0.081], ["Se", "2a", 0.0674, 0, 0.392], ["Se", "2a", 0.3123, 0, 0.3175], ["Se", "2a", 0.5588, 0, 0.899], ["Se", "2a", 0.814, 0, 0.8071]], "relaxed_in": "r²SCAN+rVV10", "before_relaxation": {"source": "a calculated one from the Alexandria database", "space_group": "Cm", "cell": {"a": 15.887, "b": 4.323, "c": 7.465, "beta": 117.85}, "sites": [["Mg", "2a", 0, 0, 0], ["Mg", "2a", 0.2532, 0, 0.5882], ["Cd", "2a", 0.5028, 0, 0.5], ["Cd", "2a", 0.7492, 0, 0.0807], ["Se", "2a", 0.0678, 0, 0.3916], ["Se", "2a", 0.3122, 0, 0.3174], ["Se", "2a", 0.5582, 0, 0.8987], ["Se", "2a", 0.8141, 0, 0.8068]]}}, "values": {"formation_energy_eV_per_atom": -1.087, "energy_above_hull_meV_per_atom": 12, "cohesive_energy_eV_per_atom": 3.22, "band_gap_eV": 2.06, "gap_is_direct": true, "least_direct_gap_eV": 2.06, "density_g_per_cm3": 4.5, "volume_Å3_per_atom": 27.21, "magnetic_order": "none", "dimensions_of_bonding": 3, "is_polar": true, "nearest_neighbours_Å": {"Mg–Se": 2.56, "Cd–Se": 2.64}, "neighbours": {"Mg1 and Mg2": "4 Se at 2.56 to 2.58 Å [MgSe₄ tetrahedron]", "Cd1 and Cd2": "4 Se at 2.64 to 2.65 Å [CdSe₄ tetrahedron]", "Se1 and Se3": "2 Mg at 2.57 Å and 2 Cd at 2.64 to 2.65 Å", "Se2": "1 Mg at 2.56 Å and 3 Cd at 2.64 Å", "Se4": "3 Mg (2 at 2.57 and 1 at 2.58 Å) and 1 Cd at 2.64 Å"}, "lowest_mixture_of_other_formulas": [{"formula": "CdSe", "space_group": "P6_3mc", "share_of_atoms": 0.5, "formation_energy_eV_per_atom": -0.726, "structure_is_from": "the Materials Project"}, {"formula": "MgSe", "space_group": "Fm-3m", "share_of_atoms": 0.5, "formation_energy_eV_per_atom": -1.473, "structure_is_from": "the Materials Project"}], "energy_above_that_mixture_meV_per_atom": 12}, "notes_on_the_results": {"notes": ["Through its 4 Se, each Mg shares corners with 5 Mg (Mg–Se–Mg 110 to 113°) and 7 Cd. Through its 4 Se, each Cd shares corners with 7 Mg and 5 Cd (Cd–Se–Cd 106 to 109°).", "Another structure of this formula, one built by analogy in space group P-4m2, lies 2 meV per atom above the crystal, which counts as a tie, and has nearly the same volume.", "No moments survive from a start with parallel spins.", "The band gap is direct, at Γ."]}, "run_times": {"relaxation_and_ground_state": ["The learned potential PET-MAD, first guess at the structure, which DFT may not use (8 atoms): 16 s on 4 vCPUs (AMD EPYC).", "r²SCAN+rVV10 single point, 2 runs (8 atoms): 14 s (48 k-points, spin-polarised) and 23 s (200 k-points) on 4 vCPUs (AMD EPYC).", "r²SCAN+rVV10 relaxation (8 atoms, 48 k-points, 5 steps): 24 s on 4 vCPUs (AMD EPYC).", "r²SCAN+rVV10 single point with band energies (8 atoms, 48 k-points, bands at 91 k-points): 10 s on 16 vCPUs (AMD EPYC).", "r²SCAN+rVV10 single point with band energies (8 atoms, 48 k-points, bands at 5 k-points): 11 s on 4 vCPUs (AMD EPYC).", "Together these used 8.5 vCPU-minutes."]}}